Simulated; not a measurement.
{"reaction": "HfCl3(NEtMe) → HfCl2(NEtMe) + Cl", "what": "Loss of Cl from trichloro(ethylmethylamido)hafnium as a radical, in the gas", "ligands": {"NEtMe": "ethylmethylamido"}, "about": "Each species is calculated as one uncharged molecule in vacuum, in its lowest form found, whatever its form in a real solid, liquid or vapour. Molecules are chosen to fill series, and some have never been made.", "series": ["Loss of Cl from MCl3(NEtMe) as a radical, in the gas", "Loss of X from Hf(NEtMe)X3 as a radical, in the gas", "Loss of Cl from HfCl3Z as a radical, in the gas"], "method": {"program": "The DFT code, in Gaussian basis sets, with all electrons and scalar relativity (X2C).", "structures": "Shapes, conformers and spins were searched with the learned potential OrbMol-v2. The lowest few of each spin were then relaxed in PBE0-D3(BJ), which also gave the harmonic vibrations. That used x2c-TZVPPall on C and H, and the energies' basis on other atoms.", "energies": "Single points on those structures, each with a search for lower electronic states, in x2c-TZVPPall (quadruple zeta from K on) with added diffuse functions, and with no counterpoise correction. Open shells are unrestricted, and so is a singlet where that lowers it. Each species has the spin that is lowest in ωB97M-V, which is the main method. ωB97M(2) is a double hybrid. Its second-order term can fail badly for a partly filled d shell, above all in the first row.", "CCSD(T)": "On restricted Hartree–Fock orbitals, in x2c-TZVPPall, plus MP2's change on going to x2c-QZVPPall with added diffuse functions. Hf to Hg instead have cc-pwCVTZ-PP and cc-pwCVQZ-PP, with core potentials. The valence is correlated, with any shells just under it, and the rest is frozen. It isn't extrapolated to a complete basis.", "thermal_terms": "An ideal gas at 1 bar, of rigid rotors with PBE0-D3(BJ)'s unscaled harmonic vibrations. The entropy of modes under about 100 cm⁻¹ is damped by Grimme's formula. Only one conformer counts, so entropies and free energies of floppy molecules are rough. All the methods share these terms, and the spin–orbit shift.", "charges_and_bond_orders": "Intrinsic charges and spin populations come from the DFT code's own form of intrinsic atomic orbitals, and bond orders are Wiberg–Mayer indices in similar orbitals.", "spin_orbit_coupling": "Its shift is that of self-consistent two-component PBE0, in a triple-zeta basis with spin–orbit core potentials on heavy atoms. A light degenerate radical has its first-order lowering instead, and a free F, Cl or Br atom has its hydride's shift plus that lowering (an atom's from the DFT code's built-in PBE atom)."}, "check_against_measurements": "This reaction counts as unchecked, as the check had too few cases like it. On 30 measured transition metals' bond enthalpies (nearly all to F, Cl or methyl, and none of them to Zr or Hf), ωB97M-V is off by a mean of 18 kJ/mol (4.8%), and passes the marks that were set beforehand.", "check_of_the_search": "Of 139 random reactions that were searched again, with 2.5 times the effort and other random starts, 0 of 263 species and 2 of 32 saddles came out over 4 kJ/mol lower. The largest fall in a barrier was 41 kJ/mol (13%). The reaction enthalpies moved by a mean of 0.1 kJ/mol (0.04%). That leaves out 1 whose repeat hadn't ended.", "products_less_reactants": {"enthalpy_at_298_K_kJ_per_mol": {"ωB97M-V": 515.6, "PBE0-D3(BJ)": 508.6, "r²SCAN-D4": 512.8, "ωB97M(2)": 513.6, "CCSD(T)": 511.8}, "agreement": "The 5 values agree on its sign. They span 7 kJ/mol, or 1% of ωB97M-V's.", "its_parts_kJ_per_mol": {"ωB97M-V electronic energy": 521.7, "spin–orbit shift": -3.9, "PBE0-D3(BJ) zero-point energy": -3.8, "heating to 298 K": 1.6}, "PBE0-D3(BJ)_entropy_at_298_K_J_per_mol_K": 133, "ωB97M-V_Gibbs_energy_at_1_bar_kJ_per_mol": {"298 K": 476, "500 K": 448, "700 K": 421}, "D3(BJ)_dispersion's_part_of_PBE0's_value_kJ_per_mol": 9.3}, "the_broken_bond_in_PBE0-D3(BJ)": {"ligand": "Cl", "distances_Å": {"Hf–Cl": 2.336}, "bond_order": 0.97, "relaxed_force_constant_N_per_m": 233, "ligand's_intrinsic_charge_e": -0.37, "ligand's_Bader_charge_e": -0.65, "electronic_energy_to_part_the_unrelaxed_fragments_kJ_per_mol": 539, "their_relaxation_afterwards_kJ_per_mol": {"the rest": -25, "the ligand": 0}}, "ceilings_on_the_rate": {"method": "A rough ceiling, as no path was searched: the equilibrium constant, times the rate at which the two products would rejoin if every collision of hard spheres 5 Å across did so, and at most kT/h. A barrier to rejoining, a change of spin or the need to line up makes the real rate lower, perhaps by powers of ten. It's the forward rate alone, in the high-pressure limit, so a small molecule at a reactor's pressure can be far slower, and a surface far faster. The rates aren't checked against measurements, and an error of 10 kJ/mol changes one 8-fold at 300 °C. The methods share their entropies, whose error can be tenfold too, and isn't in the spread.", "200 °C": {"log10_of_the_rate_per_s": {"ωB97M-V": -40.1, "PBE0-D3(BJ)": -39.3, "r²SCAN-D4": -39.8, "ωB97M(2)": -39.9, "CCSD(T)": -39.7}, "spread_across_methods_in_powers_of_ten": 0.8, "in_ωB97M-V": {"set_by": "the products' parting", "ΔH_kJ_per_mol": 515, "log10_of_the_prefactor_of_exp(−ΔH/RT)_per_s": 16.8}}, "300 °C": {"log10_of_the_rate_per_s": {"ωB97M-V": -30.1, "PBE0-D3(BJ)": -29.5, "r²SCAN-D4": -29.9, "ωB97M(2)": -30.0, "CCSD(T)": -29.8}, "spread_across_methods_in_powers_of_ten": 0.6, "in_ωB97M-V": {"set_by": "the products' parting", "ΔH_kJ_per_mol": 515, "log10_of_the_prefactor_of_exp(−ΔH/RT)_per_s": 16.8}}, "400 °C": {"log10_of_the_rate_per_s": {"ωB97M-V": -23.2, "PBE0-D3(BJ)": -22.6, "r²SCAN-D4": -23.0, "ωB97M(2)": -23.0, "CCSD(T)": -22.9}, "spread_across_methods_in_powers_of_ten": 0.5, "in_ωB97M-V": {"set_by": "the products' parting", "ΔH_kJ_per_mol": 515, "log10_of_the_prefactor_of_exp(−ΔH/RT)_per_s": 16.8}}}, "species": [{"species": "HfCl3(NEtMe)", "name": "trichloro(ethylmethylamido)hafnium", "formula": "C3H8Cl3HfN", "spin": "singlet", "starts_relaxed": {"by the learned potential": 24, "by DFT, until clearly higher": 3}, "in_PBE0-D3(BJ)": {"bonds_to_the_centre": [{"ligand": "Cl", "count": 2, "distances_Å": {"Hf–Cl": 2.336}, "bond_order": 0.97, "relaxed_force_constant_N_per_m": 233, "ligand's_intrinsic_charge_e": -0.37}, {"ligand": "Cl", "count": 1, "distances_Å": {"Hf–Cl": 2.323}, "bond_order": 1.05, "relaxed_force_constant_N_per_m": 243, "ligand's_intrinsic_charge_e": -0.33}, {"ligand": "NEtMe", "count": 1, "distances_Å": {"Hf–N": 1.966}, "bond_order": 1.12, "relaxed_force_constant_N_per_m": 384, "ligand's_intrinsic_charge_e": -0.18}], "angles_degrees": {"Cl–Hf–Cl": [110, 112], "Cl–Hf–N": [107]}, "centre's_charge_e": {"intrinsic": 1.26, "Bader": 2.42}, "dipole_moment_D": 3.49, "highest_filled_level_eV": -7.28, "orbital_gap_eV": 5.9, "zero_point_energy_kJ_per_mol": 298.4, "entropy_at_298_K_J_per_mol_K": 480, "strongest_harmonic_infrared_bands_[cm⁻¹,km/mol]": [[374, 73], [383, 81], [1023, 62], [3010, 67], [3136, 44]], "atoms_Å": "Hf 0.000 0.000 0.000; Cl 2.124 -0.110 0.966; Cl -0.605 2.228 -0.361; Cl -0.152 -1.282 -1.931; C -2.574 0.763 2.809; C -1.269 0.041 2.530; N -1.272 -0.745 1.302; C -2.139 -1.898 1.306; H -2.829 1.427 1.981; H -2.486 1.363 3.716; H -3.395 0.061 2.955; H -0.462 0.789 2.468; H -0.993 -0.607 3.372; H -1.903 -2.558 2.149; H -3.194 -1.616 1.384; H -2.014 -2.466 0.385"}}, {"species": "HfCl2(NEtMe)", "name": "dichloro(ethylmethylamido)hafnium", "formula": "C3H8Cl2HfN", "spin": "doublet", "⟨S²⟩_in_ωB97M-V": 0.752, "starts_relaxed": {"by the learned potential": 32, "by DFT, until clearly higher": 2}, "in_PBE0-D3(BJ)": {"bonds_to_the_centre": [{"ligand": "Cl", "count": 2, "distances_Å": {"Hf–Cl": 2.338}, "bond_order": 1.0, "relaxed_force_constant_N_per_m": 219, "ligand's_intrinsic_charge_e": -0.38}, {"ligand": "NEtMe", "count": 1, "distances_Å": {"Hf–N": 1.988}, "bond_order": 1.11, "relaxed_force_constant_N_per_m": 352, "ligand's_intrinsic_charge_e": -0.23}], "angles_degrees": {"Cl–Hf–Cl": [122], "Cl–Hf–N": [117, 121]}, "centre's_charge_e": {"intrinsic": 0.97, "Bader": 1.89}, "centre's_intrinsic_spin_population": 1.06, "dipole_moment_D": 3.51, "highest_filled_level_eV": -5.24, "orbital_gap_eV": 3.43, "zero_point_energy_kJ_per_mol": 294.6, "entropy_at_298_K_J_per_mol_K": 447, "strongest_harmonic_infrared_bands_[cm⁻¹,km/mol]": [[376, 74], [1056, 51], [1274, 76], [2988, 56], [2999, 76]], "atoms_Å": "Hf 0.000 0.000 0.000; Cl 1.576 -1.582 -0.691; Cl 0.494 2.276 0.083; C -2.897 1.464 1.036; C -3.008 -0.043 0.962; N -1.789 -0.689 0.527; C -1.936 -2.134 0.472; H -3.844 1.897 1.361; H -2.128 1.775 1.747; H -2.652 1.896 0.063; H -3.292 -0.440 1.947; H -3.821 -0.319 0.276; H -2.191 -2.543 1.457; H -2.723 -2.424 -0.234; H -1.010 -2.618 0.147"}}, {"species": "Cl", "name": "chlorine atom", "formula": "Cl", "smiles": "[Cl]", "spin": "doublet", "⟨S²⟩_in_ωB97M-V": 0.752}], "run_times": ["search over shapes, conformers and spins, with the learned potential OrbMol-v2, 2 runs (15 to 16 atoms): 76 to 99 s each on 4 vCPUs (AMD EPYC).", "PBE0-D3(BJ) relaxations and vibrations, in the DFT code, 2 runs (15 to 16 atoms): 486 to 621 s each on 8 vCPUs (AMD EPYC).", "single points in four functionals, with PBE0's charges and bond orders, in the DFT code, 2 runs (15 to 16 atoms): 191 to 353 s each on 8 vCPUs (AMD EPYC).", "PBE0-D3(BJ) relaxations and vibrations, in the DFT code (1 atoms): 5 s on 4 vCPUs (Intel Xeon).", "single points in four functionals, with PBE0's charges and bond orders, in the DFT code (1 atoms): 7 s on 4 vCPUs (Intel Xeon).", "PBE0 single points without and with spin–orbit coupling, in the DFT code, 2 runs (15 to 16 atoms): 17 to 102 s each on 8 vCPUs (AMD EPYC).", "CCSD(T) in a triple-zeta basis, and MP2 in a quadruple-zeta one, in the DFT code, 2 runs (15 to 16 atoms): 305 to 1,081 s each on 32 vCPUs (AMD EPYC).", "CCSD(T) in a triple-zeta basis, and MP2 in a quadruple-zeta one, in the DFT code, in which at least one calculation stopped for want of memory (15 atoms): 203 s on 16 vCPUs (AMD EPYC).", "PBE0 single points without and with spin–orbit coupling, in the DFT code (2 atoms): 3 s on 4 vCPUs (AMD EPYC).", "CCSD(T) in a triple-zeta basis, and MP2 in a quadruple-zeta one, in the DFT code (1 atoms): 4 s on 4 vCPUs (AMD EPYC).", "PBE0-D3(BJ) single points of the two unrelaxed fragments, in the DFT code (15 atoms): 29 s on 8 vCPUs (AMD EPYC)."]}